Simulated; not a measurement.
{"formula": "Ba3MnUS6", "space_group": "R-3c", "property": "Bader charges", "method": {"name": "r²SCAN+rVV10, with Bader's analysis of the density", "program": "our DFT code", "known_error": "In our tests on over 100 crystals, our DFT code's and VASP's mean charges of an element differed by 0.01 e in the median, and by about 0.3 e at most, in perchlorates, where our DFT code's match a calculation with all the electrons."}, "notes": ["A Bader charge is not an oxidation state: in a salt it's usually smaller, and in an alloy it also counts how the atoms share the space.", "Our own script averages the atoms' charges, and gives any maximum of the density on a bond between two like atoms of a non-metal or metalloid to those atoms.", "The values leave out spin–orbit coupling.", "The remaining notes are on the crystal's structure and ground state.", "A partly filled 5f shell has several states in r²SCAN, and a calculation can end in one that is up to 0.1 eV per atom above the lowest, with another gap and another ranking of the magnetic orders.", "The ground state's moments on uranium are the spins alone, without the orbital moments that spin–orbit coupling brings. The real moments on uranium, and their order, may be quite different, or they may vanish.", "r²SCAN puts the filled 5f levels of uranium too high and the empty ones too low, so the real gap may be much wider than r²SCAN's.", "With spin–orbit coupling a gap in r²SCAN+rVV10 is usually too narrow, so it needn't be nearer the real one than the gap without.", "r²SCAN+rVV10 can choose the wrong magnetic order, or give one to a crystal that really has none."], "caution": "The crystal's structure or ground state is in some doubt; see the notes after the results.", "values": {"mean_charges_e": {"Ba": 1.48, "Mn": 1.23, "U": 2.06, "S": -1.29}, "mean_basin_volumes_Å3": {"Ba": 26.1, "Mn": 11.3, "U": 21.0, "S": 29.1}}, "structure": {"cell": {"a": 12.041, "c": 13.624}, "sites": [["Ba", "18e", 0.3802, 0, 0.25], ["Mn", "6b", 0, 0, 0], ["U", "6a", 0, 0, 0.25], ["S", "36f", 0.0258, 0.1805, 0.3825]], "relaxed_in": "r²SCAN+rVV10", "starting_structure": "a calculated one from the Materials Project"}, "ground_state": {"method": "r²SCAN+rVV10", "program": "our DFT code", "energy_above_hull_meV_per_atom": 0, "magnetic_order": "antiferromagnetic", "kind_of_order_is_decided_in_this_method": false}, "notes_on_the_results": {"notes": ["The remaining notes are on the crystal's structure and ground state.", "The magnetic order is undecided, since the states that were compared may fill their orbitals differently.", "The ground state's band edges weren't searched for again with spin–orbit coupling, so its gap with that may be too wide."]}, "run_times": {"this_property": ["Our DFT code, r²SCAN+rVV10 single point with Bader charges (44 atoms, 54 k-points, spin-polarised): 2.4 min on 16 vCPUs (AMD EPYC)."]}}